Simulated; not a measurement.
{"title": "A matched pair for the selective deposition of Co: CoCp(CO)₂, with no inhibitor, on Co(0001) and on SiO₂", "precursor": "CoCp(CO)₂ [dicarbonyl(cyclopentadienyl)cobalt]", "co-reactant": "H₂ [hydrogen]", "series": ["Selective deposition: CoCp(CO)₂ [dicarbonyl(cyclopentadienyl)cobalt], with no inhibitor, on two surfaces. The first is each member in turn, and the second is amorphous SiO₂ with 4.1 OH per nm²", "Selective deposition: each precursor, with no inhibitor, on two surfaces. The first is bare Co(0001), and the second is amorphous SiO₂ with 4.1 OH per nm²"], "method": "Plane-wave PAW DFT, on periodic slabs. Learned potentials quenched any glass and proposed the poses and paths, and r²SCAN+rVV10 refined the lowest, so it gives the structures, bond lengths and charges. The other functionals' energies are single points on those structures, with hybrids only where the slab has a gap. A lower pose or path may exist, and only a few sorts of first reaction were searched.", "known_errors": "Such calculations failed our test of whether they predict a measured selectivity. A kinetic rule, which we fixed beforehand, turned their energies into a call of growth on one surface, on the other, or with no selectivity. It was right for 22 of 50 published cases (44%), where always saying “no selectivity” is right for 25. Of the 25 selective cases it got 6 and had 3 backwards, and it called 9 of the other 25 selective. Where all the functionals agreed it was right for 19 of 38. On 24 further cases it got 11, as does that same guess. This tests the slabs, the energies and that rule together, and says nothing of any one energy's accuracy. The simpler comparisons of rates that are given here weren't tested themselves, and neither they nor the methods' agreement should be read as a forecast of whether or where a film grows. Each surface is one small, ideal patch, which is taken to stay as it is. A rate is that of the most reactive site that was found, however scarce, so a face with few such sites can seem as reactive as one with many. Steps, grain boundaries, dirt, later reactions, the precursor's decomposition in the gas and the growth of nuclei are left out, so a ratio of first steps' rates isn't a film's selectivity. This method's transition states missed our check against measurements: r²SCAN+rVV10 put 18 of 19, mostly of small molecules on silicon and metals, lower against the gas than experiments do, and was off by 0.38 eV on average (76% of their mean size, or 3.7 decades in a rate at 250 °C), and rev-vdW-DF2 by 0.30 eV (59%). A second check judged r²SCAN+rVV10's mean errors by pass marks that we fixed beforehand. Its measurements are mostly of small molecules, and its desorptions mostly of weakly bound ones, near 200 K. The 55 free-energy barriers to desorption from metals were 22% off, mostly too high, which passes, but is no better than guessing one value for all (rev-vdW-DF2 was 30% off, mostly too low, and misses). Without Au and Ag r²SCAN+rVV10's error is 32%, which would miss. The 31 on bare oxides and graphite were 18% off, which passes (rev-vdW-DF2 was 29% off, and misses). The 20 prefactors of desorption were 1.5 decades off, mostly too high, which only just passes, but is no better than guessing one value for all. The 16 free-energy barriers to a first reaction on metals were 26% off, mostly too low, which misses (rev-vdW-DF2 was 26% off, mostly too low, and misses). The 14 free-energy barriers to a layer's decomposition on metals were 51% off, mostly too high, which misses, and is no better than guessing one value for all (rev-vdW-DF2 was 50% off, and misses). The worst was four times too high, in a perfect layer that left its fragments no free site, and 3 more layers gave no value. The 10 chances that a precursor reacts at a collision were 4.2 decades off, too high in 8, which misses, and is no better than guessing one value for all (rev-vdW-DF2 was 4.0 decades off, too high in 8, and misses). About half of those references are our estimates from the dose that saturates a face, whereas the calculation is for its best site. The 12 chances that H₂ or CH₄ reacts at a collision with a metal were 1.6 decades off, too high in 12, which passes (rev-vdW-DF2 was 1.0 decades off, too high in 10, and passes). The 43 full layers' densities were 27% off, which misses. On metals the outcome was right for 42 of 43 molecules that react on heating, and 18 of 27 that leave whole, which misses. Another 5 of its slowest cases hadn't ended. No rate was checked for a precursor of Mo, Ru or Hf, on a native oxide, or for any precursor on a layer. The SiO₂ slab isn't in its lowest form. The values here count from the slab as it was prepared, unless they say otherwise.", "definitions": "Energies are electronic ones, in eV, with no zero-point term. A binding energy, a top and a reaction energy count from the surface and the molecule apart, and are negative where they lie lower. A reaction's top is its highest saddle, or what stands in for one, and its products may lie higher still. Its barrier is that top above the whole molecule's bound state, as it's given. No barrier was searched between that state and the gas or a path's start, so the desorption barrier is taken as the binding's size. A reaction's values are those of the site where its path was followed, and its product may lie lower at another. A table of the fastest reaction's rates takes each method's own fastest at each temperature. A star marks what is bound to the surface, and ·H a molecule or ligand that has taken up a hydrogen.", "rates": {"about": "Rates are by transition-state theory, from each named method's energies on r²SCAN+rVV10's structures, with a value for each temperature. The spread is the range of the methods' logarithms. rev-vdW-DF2 and optB88-vdW are close kin, so their agreement shows little. Gases are ideal, with their translation, rigid rotation, symmetry number and spin. Calculated vibrations are r²SCAN+rVV10's harmonic ones, of the whole molecule and of the surface's light atoms that it engages. A small imaginary one counts as real, and any under 50 cm⁻¹ is raised to that. Estimated vibrations come from a rule of ours, which turns a gas's rigid motions into soft vibrations and is fitted to calculated ones, so their prefactors are only typical ones. On 919 calculated states, most of them outside that fit, it misses the free energy's thermal part by 12% on average (about 13-fold in a rate at 280 °C), and by far more with bulky ligands, so it's shifted to match a like calculated state where there is one. Where H₂ meets a precursor's fragment, the estimate for a top or an added product is instead the median of the like calculated ones, which misses those by 7% on average. Every site is taken to cover 0.2 nm², to match the calculated one, to ignore its neighbours and to trap each molecule that strikes it while it's empty. Desorption follows from that by detailed balance. “At once” marks a constant over kT/h, about 10¹³ s⁻¹, where this theory fails and no spread is given. A reaction's rate is how fast an unreacted site is converted for good, if that were its only reaction. A product can fall back until its by-product leaves, or until a further step uses it up, which is assumed to take a second. Only the time that a site spends unreacted is counted, so a rate can exceed that step's. An H atom that splits off an arriving molecule on a metal is assumed not to return. The rate includes the wait for a molecule, so it can't exceed the collisions, and methods that all reach that limit may still differ on the barrier. Tunnelling, other conformers and a weakly bound molecule's free gliding are left out, so the spread isn't the whole error. These are single steps on an ideal face, and not rates of growth.", "celsius": [150, 250, 350], "pressures_Pa": {"co-reactant": 100}}, "surfaces": {"Co(0001)": {"is": "bare Co(0001)", "work_function_eV": {"r²SCAN+rVV10": 5.11}}, "SiO₂": {"is": "amorphous SiO₂ with 4.1 OH per nm²", "note": "This is one patch of 1.5 nm² of one glass, whose sites differ from each other and from other patches'. It has strained small rings, and hollows about 5 Å deep.", "slab's_band_edges_from_the_vacuum_eV": {"r²SCAN+rVV10": {"highest_filled": -8.15, "lowest_empty": -1.93}, "HSE06-D3(BJ)": {"highest_filled": -9.09, "lowest_empty": -1.75}}}}, "precursor_on_the_clean_surfaces": {"Co(0001)": {"cell": "0.84 nm², 64 atoms before the gas, 3×3 k-points and 540 eV", "whole_molecule": {"held_by": "6 bonds between its C and the face's Co, 3 bonds between its Co and the face's Co and 2 bonds between its O and the face's Co", "shortest_distances_Å": {"its C to the face's Co": 2.03, "its Co to the face's Co": 2.49, "its O to the face's Co": 2.12}, "its_most_stretched_bond": "Co–C, by 9%", "bader_charge_of_the_bound_molecule_e": -1.04, "binding_energy_eV": {"r²SCAN+rVV10": -2.72, "rev-vdW-DF2": -2.54, "optB88-vdW": -2.44, "spread": "0.28 eV (10%)"}, "vibrations": "calculated", "desorption": {"log10_prefactor_per_second_at_250_C": 18.9, "log10_rate_constant_per_second": {"r²SCAN+rVV10": [-13.2, -7.0, -2.9], "rev-vdW-DF2": [-5.3, -1.5], "optB88-vdW": [-9.9, -4.4, -0.7]}}}, "fastest_reaction_by_r²SCAN+rVV10_at_250_C": {"equation": "CoCp(CO)₂ → Co(C₅H₅)(CO)* + CO*", "sort": "scission of its Co–CO bond", "lengths_at_its_top_Å": {"Co–C, parting": 2.41}, "bader_charge_of_the_gas's_atoms_at_its_end_e": -0.78, "barrier_eV": {"r²SCAN+rVV10": 0.2, "rev-vdW-DF2": 0.15, "optB88-vdW": 0.1, "spread": "0.10 eV (50%)"}, "top_eV": {"r²SCAN+rVV10": -2.52, "rev-vdW-DF2": -2.39, "optB88-vdW": -2.34, "spread": "0.18 eV (7%)"}, "reaction_energy_eV": {"r²SCAN+rVV10": -3.14, "rev-vdW-DF2": -2.72, "optB88-vdW": -2.74, "spread": "0.42 eV (13%)"}, "vibrations": "calculated and estimated", "log10_prefactor_per_second_at_250_C": 13.3}, "log10_rate_of_the_fastest_reaction_per_site_per_second": {"r²SCAN+rVV10": [4.3, 4.2, 4.2], "rev-vdW-DF2": [4.0, 4.2, 4.2], "optB88-vdW": [4.2, 4.2, 4.2], "spread": [0.3, 0.0, 0.0]}, "other_reactions": [{"equation": "CoCp(CO)₂ → Co(CO)₂* + C₅H₅*", "doubts": ["Some of these results are doubtful; see the notes after them."], "r²SCAN+rVV10": {"top_eV": -2.69, "reaction_energy_eV": -2.86}, "notes_on_the_results": {"doubts": ["At 250 °C its product mostly falls back.", "Its top has no imaginary vibration among the atoms that were moved, so it's very flat, or needs more of the face to move.", "One of its bonds parts where no saddle was located, so its saddle is that of another stage."]}}, {"equation": "CoCp(CO)₂ → C₇H₄CoO₂* + H*, by C–H scission", "doubts": ["Some of these results are doubtful; see the notes after them."], "r²SCAN+rVV10": {"top_eV": -1.76, "reaction_energy_eV": -2.42}, "notes_on_the_results": {"doubts": ["In its product's settled form a further bond (Co–C) is 50% longer than in the gas, and so has all but parted.", "Its reaction energy is that of a lower form of the product, to which no way was calculated."]}}]}, "SiO₂": {"cell": "1.45 nm², 101 atoms before the gas, 1×1 k-points and 540 eV", "whole_molecule": {"held_by": "1 hydrogen bond between its O and the face's H", "shortest_distances_Å": {"its O to the face's H": 2.02}, "bader_charge_of_the_bound_molecule_e": 0.07, "binding_energy_eV": {"r²SCAN+rVV10": -0.98, "rev-vdW-DF2": -0.83, "optB88-vdW": -1.13, "HSE06-D3(BJ)": -0.95, "ωB97M-V": -1.0, "spread": "0.30 eV (31%)"}, "vibrations": "calculated", "desorption": {"log10_prefactor_per_second_at_250_C": 17.5, "log10_rate_constant_per_second": {"r²SCAN+rVV10": [7.2, 9.2, 10.5], "rev-vdW-DF2": [9.1, 10.7, 11.8], "optB88-vdW": [5.5, 7.8, 9.3], "HSE06-D3(BJ)": [7.6, 9.5, 10.8], "ωB97M-V": [7.0, 9.1, 10.4], "spread": [3.6, 2.9, 2.5]}}}, "fastest_reaction_by_r²SCAN+rVV10_at_250_C": {"equation": "O–H* + CoCp(CO)₂ → O–Co(CO)₂* + CpH", "doubts": ["Some of these results are doubtful; see the notes after them."], "sort": "exchange of its C₅H₅ with the face's O–H", "lengths_at_its_top_Å": {"O–H, parting": 3.62, "H–C, forming": 1.1, "Co–O, forming": 2.19}, "barrier_eV": {"rev-vdW-DF2": 1.98, "optB88-vdW": 1.92, "HSE06-D3(BJ)": 1.99, "ωB97M-V": 2.04}, "top_eV": {"rev-vdW-DF2": 1.16, "optB88-vdW": 0.8, "HSE06-D3(BJ)": 1.05, "ωB97M-V": 1.05}, "vibrations": "calculated", "log10_prefactor_per_second_at_250_C": 13.1, "notes_on_the_results": {"doubts": ["Another proposed path, which might be lower, came to nothing in DFT."]}}, "log10_rate_of_the_fastest_reaction_per_site_per_second": {"rev-vdW-DF2": [-14.2, -11.5, -9.7], "optB88-vdW": [-9.9, -8.1, -6.8], "HSE06-D3(BJ)": [-12.9, -10.5, -8.9], "ωB97M-V": [-11.6, -7.9]}, "other_reactions": [{"equation": "CoCp(CO)₂ → Co(C₅H₅)(CO)* + CO", "r²SCAN+rVV10": {"top_eV": 1.26}}]}}, "co_reactant_on_the_clean_surface": {"Co(0001)": {"cell": "0.84 nm², 64 atoms before the gas, 3×3 k-points and 510 eV", "whole_molecule": {"held_by": "2 bonds between its H and the face's Co", "shortest_distances_Å": {"its H to the face's Co": 1.62}, "its_most_stretched_bond": "H–H, by 18%", "bader_charge_of_the_bound_molecule_e": -0.08, "binding_energy_eV": {"r²SCAN+rVV10": -0.34, "rev-vdW-DF2": -0.27, "optB88-vdW": -0.21, "spread": "0.13 eV (38%)"}, "vibrations": "calculated", "desorption": {"log10_prefactor_per_second_at_250_C": 14.1, "log10_rate_constant_per_second": {"r²SCAN+rVV10": [10.8, 11.4, 11.9], "rev-vdW-DF2": [11.6, 12.1, 12.4], "optB88-vdW": [12.4, 12.7, 12.9], "spread": [1.6, 1.3, 1.0]}}}, "fastest_reaction_by_r²SCAN+rVV10_at_250_C": {"equation": "H₂ → H* + H*", "doubts": ["Some of these results are doubtful; see the notes after them."], "sort": "scission of its H–H bond", "lengths_at_its_top_Å": {"H–H, parting": 1.14}, "bader_charge_of_the_gas's_atoms_at_its_end_e": -0.71, "barrier_eV": {"r²SCAN+rVV10": 0.06, "rev-vdW-DF2": 0.06, "optB88-vdW": 0.09, "spread": "0.03 eV"}, "top_eV": {"r²SCAN+rVV10": -0.27, "rev-vdW-DF2": -0.21, "optB88-vdW": -0.11, "spread": "0.16 eV (59%)"}, "reaction_energy_eV": {"r²SCAN+rVV10": -1.28, "rev-vdW-DF2": -0.98, "optB88-vdW": -0.89, "spread": "0.39 eV (30%)"}, "vibrations": "calculated", "notes_on_the_results": {"doubts": ["By r²SCAN+rVV10 at 250 °C its H could return within a second, so its rate holds only if that H is carried off."]}}, "log10_rate_of_the_fastest_reaction_per_site_per_second": {"r²SCAN+rVV10": [6.3, 6.2, 6.2], "rev-vdW-DF2": [6.2, 6.2, 6.1], "optB88-vdW": [6.1, 6.0, 5.9], "spread": [0.2, 0.2, 0.3]}}}, "co_reactant_on_what_the_precursor_leaves_at_250_C": {"SiO₂": {"the_fragment": "It's the product of O–H* + CoCp(CO)₂ → O–Co(CO)₂* + CpH. The fragment is taken as given. That first reaction has doubts of its own. An atom that is called the face's may be the fragment's.", "cell": "1.45 nm², 105 atoms before the gas, 1×1 k-points and 540 eV", "whole_molecule": {"held_by": "no bond or hydrogen bond, going by distances", "shortest_distances_Å": {"its H to the face's O": 2.82}, "bader_charge_of_the_bound_molecule_e": 0.0, "binding_energy_eV": {"r²SCAN+rVV10": -0.04, "rev-vdW-DF2": -0.03, "optB88-vdW": -0.05, "HSE06-D3(BJ)": -0.05, "ωB97M-V": -0.04, "spread": "0.02 eV"}, "vibrations": "calculated", "desorption": {"log10_prefactor_per_second_at_250_C": 11.8, "log10_rate_constant_per_second": {"r²SCAN+rVV10": [12.4, 12.3, 12.2], "rev-vdW-DF2": [12.5, 12.4, 12.3], "optB88-vdW": [12.3, 12.2, 12.1], "HSE06-D3(BJ)": [12.3, 12.2, 12.1], "ωB97M-V": [12.4, 12.3, 12.2], "spread": [0.2, 0.2, 0.2]}}}, "fastest_reaction_by_r²SCAN+rVV10_at_250_C": {"equation": "Co(CO)₂* + H₂ → Co(CO)(H₂)* + CO", "doubts": ["Some of these results are doubtful; see the notes after them."], "sort": "displacement of the fragment's CO", "the_same_with_the_product_settled_to_a_lower_form_which_the_rates_do_not_use_eV": {"r²SCAN+rVV10": 0.97, "rev-vdW-DF2": 1.66, "optB88-vdW": 1.59, "HSE06-D3(BJ)": 0.47, "ωB97M-V": 0.23, "spread": "1.43 eV (147%)"}, "vibrations": "calculated", "notes_on_the_results": {"doubts": ["Its energy rises all the way to its products, with no transition state.", "Another proposed path, which might be lower, came to nothing in DFT."]}}, "other_reactions": [{"equation": "Co(CO)₂* + H₂ → CoH(CO)₂* + H*, with that H on an atom that held the fragment", "r²SCAN+rVV10": {"top_eV": 0.74, "reaction_energy_eV": 0.19}, "notes_on_the_results": {"doubts": ["At 250 °C its product mostly falls back.", "A path with a saddle 0.14 eV lower was passed over, for its poorer product or its other stages."]}}]}}, "comparison": {"about": "These are calculated steps on ideal slabs, and no forecast of whether or where a film grows, even where the methods agree. A rule that we built on such steps called 22 of 50 published cases of selective deposition rightly (44%), where always saying “no selectivity” gets 25. What follows comes from the same states as the rates above. The precursor's uptake is how often an empty site gains it for at least a second. Where the bound molecule stays that long, every collision is assumed to count, less any that a calculated saddle before that state turns back. Otherwise it's the collisions times the chance of its likeliest reaction that leaves its central atom there. It has a range where a product can fall back or carry that atom off, or where the whole molecule, if it ignored its neighbours, would fill most sites but leaves within a second, as the further step that uses that state up takes a second or no time. Where r²SCAN+rVV10 has a by-product leave within that second, its calculated exit is the further step, and gives no range.", "log10_of_the_precursor's_uptake_on_Co(0001)_over_that_on_SiO₂": {"rev-vdW-DF2": [18.4, 15.8, 13.9], "optB88-vdW": [14.1, 12.3, 11.0]}, "at_250_C": "By r²SCAN+rVV10, on Co(0001) the precursor binds by 2.7 eV and stays, and is assumed to be taken up at every collision, which is an upper limit, as any barrier on its way in is left out. On SiO₂ the precursor is taken up by reacting (O–H* + CoCp(CO)₂ → O–Co(CO)₂* + CpH), at under 10^-10 s⁻¹. On SiO₂ that reaction may have an easier way than the one that is given, so the rate may be too low. Its calculated uptake is at least tenfold faster on Co(0001) by all 3 methods."}, "run_times": {"about": "Measured hours of all the calculations that this pair draws on, most of which other records share. A card is a GPU.", "programs": ["dft", "dft", "PET-MAD-S 1.6.0", "PET-OMat-S 1.0.0", "dft-python", "simple-dftd3 1.7"], "r²SCAN+rVV10": {"core_hours": 2144.16}, "rev-vdW-DF2": {"core_hours": 30.16}, "optB88-vdW": {"core_hours": 32.32}, "HSE06-D3(BJ)": {"core_hours": 52.11, "card_hours": 0.04}, "ωB97M-V": {"core_hours": 272.55, "card_hours": 0.1}, "searches, and other runs": {"core_hours": 281.01, "card_hours": 0.15}}}